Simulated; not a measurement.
{"material": "amorphous Si₂₂Zr₁₈Zn₆Te₅₄ oxide", "nominal_atomic_percent": {"O": 65.99, "Si": 7.48, "Te": 18.37, "Zn": 2.04, "Zr": 6.12}, "how_its_cells_were_made": "The learned potential PET-MAD-S 1.6 cooled 6 melts of about 98 atoms (starting temperature 3100 to 4000 K) at 67 to 88 K/ps, with its pressure corrected to DFT's, to 45% of their starting temperature, and then to 300 K in a few ps. VASP, in r²SCAN+rVV10 without spin, then relaxed each glass's atoms and volume at 0 K. Springs kept the hot anions from pairing. So fast a quench leaves more disorder than a real glass has, and the composition may really crystallise or unmix.", "cell": "Number 2 of 6. One cell's values scatter about the glass's.", "atoms_in_the_cell": {"O": 66, "Si": 8, "Te": 18, "Zn": 2, "Zr": 6}, "structure": {"method": "A learned potential's quench, last relaxed in r²SCAN+rVV10 by our DFT code.", "cubic_cell_side_angstrom": 11.584, "positions_angstrom": {"O": [[4.49, 6.63, 2.72], [2.26, 9.04, 4.1], [6.76, 2.46, 0.37], [2.14, 2.73, 0.81], [8.69, 9.06, 5.67], [11.2, 7.47, 8.95], [3.7, 8.48, 8.02], [1.98, 1.79, 7.12], [9.1, 0.13, 4.07], [0.0, 3.56, 7.83], [6.35, 10.33, 9.26], [9.83, 11.56, 8.92], [4.41, 3.27, 11.03], [4.17, 2.92, 7.86], [9.09, 2.64, 5.11], [8.93, 2.51, 7.94], [10.7, 11.15, 2.04], [1.4, 1.91, 9.74], [4.38, 10.08, 2.62], [10.98, 9.69, 10.56], [6.66, 2.91, 4.04], [10.72, 2.06, 3.16], [8.84, 1.65, 10.6], [5.76, 7.78, 9.83], [8.69, 1.25, 1.69], [2.1, 4.41, 6.49], [1.5, 9.35, 9.01], [10.34, 6.83, 5.49], [1.25, 7.75, 6.89], [11.26, 0.66, 6.3], [5.89, 5.7, 0.34], [2.12, 10.72, 6.33], [4.32, 3.98, 5.05], [1.71, 11.42, 3.23], [6.61, 4.07, 6.59], [6.24, 1.38, 6.54], [8.52, 0.23, 6.62], [2.49, 4.47, 2.82], [8.39, 5.06, 4.39], [7.29, 6.84, 6.01], [9.19, 3.63, 0.77], [3.82, 5.39, 9.17], [11.15, 9.74, 7.31], [6.55, 5.89, 8.37], [9.15, 7.83, 10.95], [4.32, 1.16, 1.8], [8.44, 10.59, 11.16], [1.09, 0.08, 0.27], [6.25, 0.2, 3.71], [11.15, 4.12, 5.29], [4.16, 6.16, 6.46], [10.69, 5.73, 11.4], [11.16, 9.8, 4.31], [3.78, 10.35, 9.98], [6.53, 3.09, 9.35], [8.03, 8.26, 8.6], [4.35, 0.17, 7.96], [3.16, 5.4, 0.6], [5.36, 0.91, 10.31], [8.47, 4.96, 10.22], [8.45, 6.03, 1.22], [4.42, 9.3, 5.39], [6.71, 8.34, 0.77], [2.54, 6.27, 4.65], [3.02, 7.91, 10.62], [9.43, 5.11, 7.36]], "Si": [[3.26, 5.08, 5.58], [3.05, 8.98, 9.42], [0.45, 8.57, 8.02], [5.03, 11.21, 9.36], [5.77, 2.47, 10.63], [9.19, 5.13, 0.06], [8.37, 2.27, 0.42], [9.86, 0.76, 2.75]], "Te": [[6.35, 4.61, 4.82], [8.18, 0.86, 8.47], [1.89, 3.37, 8.29], [10.15, 11.35, 10.88], [11.14, 5.47, 6.74], [2.39, 1.15, 11.22], [0.61, 10.03, 2.75], [5.58, 11.43, 1.97], [10.99, 7.68, 10.89], [2.68, 6.34, 2.59], [3.4, 10.57, 4.31], [8.63, 7.35, 4.83], [6.69, 6.69, 1.68], [4.36, 1.52, 6.62], [3.72, 3.67, 1.34], [9.9, 3.81, 3.82], [1.04, 0.05, 7.51], [6.39, 7.73, 7.9]], "Zn": [[10.45, 2.41, 6.63], [4.98, 4.74, 7.81]], "Zr": [[10.0, 10.53, 5.75], [7.48, 8.93, 10.5], [7.91, 4.35, 8.45], [7.48, 1.27, 4.93], [4.34, 6.38, 10.64], [3.11, 7.99, 6.13]]}}, "density": {"method": "The volume that VASP's r²SCAN+rVV10 gave after the learned potential's quench.", "known_error": "It was 4% from the measured density (root mean square) in 45 oxide glasses and dense films.", "g_per_cm3": 4.55}, "thermal_conductivity": {"method": "Calculated by the harmonic theory of Allen and Feldman, in r²SCAN+rVV10 without spin, by our plane-wave PAW DFT code. That relaxed the cell's atoms again at its volume, to 0.003 eV/Å, and found its force constants by perturbation theory, at 500 eV and Γ. They were interpolated to 4×4×4 wavevectors, with the long-ranged forces of the Born charges. A mode's diffusivity sums its couplings to the others by the heat flux, and we gave that sum's delta function a Gaussian's standard deviation of 1.1 meV, which is four spacings of the lower half of the modes. The modes have Bose–Einstein statistics, and the structure is frozen at every temperature. Anharmonicity, the long free paths of sound waves, any electrons' heat and a film's interfaces are left out.", "known_error": "It usually reads low, and it failed its check on films. For about 55 bulk oxide glasses at room temperature, it gave a median 0.8 of the measured value, and 0.65 to 1.1 for eight in ten. About a quarter of those were measured as diffusivities, which we multiplied by our own heat capacities. For 19 oxide and nitride films the median was 0.8 too, but that range was 0.5 to 1.6, and it predicted the changes between one laboratory's films no better than assuming none. In–Zn and In–Ga–Zn oxides read 0.45 to 0.75, and no oxide of Hf or Zr could be checked. Other temperatures are nearly unchecked, and the cold values can be much lower still, as Si₃N₄'s was at 100 K.", "at_300_k_w_per_m_k": 0.496, "along_x_y_and_z_at_300_k_w_per_m_k": [0.478, 0.583, 0.426], "by_temperature_w_per_m_k": {"100 K": 0.271, "150 K": 0.36, "200 K": 0.421, "250 K": 0.464, "300 K": 0.496, "400 K": 0.536, "500 K": 0.56, "600 K": 0.575}}, "dielectric_response": {"method": "Perturbation theory in r²SCAN+rVV10 by our DFT code, on a shifted 2×2×2 mesh, with the ions' part from the harmonic modes at Γ. One soft mode can dominate that part in a cell.", "known_error": "These weren't themselves checked against measurements. In 356 oxide cells both constants were a median 2% above those of a method in VASP, whose static constant erred by about 25% against measured oxides. That one was 1.6 to 1.8 times too high for five of nine films with much La or Zr, and only 0.4 to 0.6 of the four highest measured constants, those of Nb₂O₅, SrTa₂O₆, LaLuO₃ and a bismuth borate.", "electronic_dielectric_constant": 3.66, "static_dielectric_constant": 14.4, "mean_born_charges_e": {"O": -2.05, "Si": 3.56, "Te": 4.02, "Zn": 2.23, "Zr": 5.01}}, "run_times": ["r²SCAN+rVV10 relaxation, perturbation theory with a field and Allen–Feldman sums in our DFT code (100 atoms): 832 s on 16 vCPUs (AMD EPYC)."]}